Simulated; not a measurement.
{"material": "amorphous Ga₀.₇Zr₀.₃O₁.₆₅ on 4H-SiC", "family": "amorphous insulators on GaN and silicon carbide", "design": {"channel": "4H-SiC", "host": "Ga", "guest": "Zr", "share": 0.3, "nitrogen": 0}, "what": "one cell of amorphous Ga₀.₇Zr₀.₃O₁.₆₅", "formula": "Ga30Zr13O71", "method": "Quenched from the melt with the learned potential PET-MAD, which also gave the vibrations, and relaxed with its cell in r²SCAN (our DFT code). The gap with vibrations is from one snapshot, so its difference from the gap at rest is noisy. A gap is at Γ. It passes over one filled level for every 20 anions, and up to as many empty ones that are spread over fewer than ten atoms. The optical permittivity is from r²SCAN in VASP.", "check_against_measurements": {"summary": "Barriers for holes were compared with 18 photoemission values from three groups, mostly of simple oxides on GaN. A change of insulator within one group's values was 0.63 eV off, against 1.03 eV for predicting no change, but among the metal oxides alone it was hardly better than predicting no change. Barriers for electrons failed the same check (1.6 eV off, no better than no change), and oxynitrides, the interface's own dipole and the other properties are unchecked.", "properties": {"barrier for holes": {"bar": "missed, with an error in a change of 0.63 eV, where 0.5 was allowed and predicting no change gives 1.03", "least_change_taken_as_resolved": "0.65 eV"}}, "failed": {"barrier for electrons": "an error in a change of 1.63 eV, against a bar of 0.50 and 1.60 for predicting no change"}}, "known_limit": "Against 12 measured cases on GaN and SiC, ten of this method's conduction edges were within about 0.8 eV, as often high as low. MgO's was about 3 eV too low, and that of an oxide of Al and Ti 1.5 eV too high. So a change in the barrier for electrons between insulators was no better than predicting none.", "caveats": ["By our own rule, a cell is partly crystallised if its cations' strongest Bragg peak is over half a perfect crystal's. Glassy ones have 0.15 to 0.4 of it, and some lie between.", "The hybrid's gaps of these glasses can miss those of real films by about 2 eV either way. Silica's is 9.9 eV against a measured 8.9 (Afanas'ev and Stesmans, 2000), and MgO's barriers on GaN are 2.3 eV for holes and 0.1 for electrons, against a measured 1.2 and 2.8 (Supardan and colleagues, 2019)."], "quench_ps": 14.7, "partly_crystallised": false, "density_g_cm3": 5.359, "optical_permittivity_zz": 3.921, "gap_ev": {"r2scan": 3.48, "hse06": 4.591, "dielectric_dependent_pbe0": 5.384, "dielectric_dependent_pbe0_with_vibrations": 5.099}, "cations": {"Ga": {"anions_around": 4.7, "median_bond_angstrom": 1.901}, "Zr": {"anions_around": 6.769, "median_bond_angstrom": 2.133}}, "largest_force_left_ev_angstrom": 0.041, "structure_from_learned_potential": {"lattice_angstrom": [[11.129, 0.0, 0.0], [0.0, 11.129, 0.0], [0.0, 0.0, 11.129]], "sites_fractional": [["O", 0.1446, 0.583, 0.8335], ["Ga", 0.2111, 0.9633, 0.8611], ["O", 0.8227, 0.817, 0.8756], ["O", 0.5362, 0.142, 0.8953], ["Ga", 0.1342, 0.9372, 0.3921], ["O", 0.545, 0.5334, 0.6324], ["Zr", 0.4249, 0.9293, 0.2848], ["Zr", 0.6211, 0.8809, 0.5642], ["Ga", 0.2908, 0.5634, 0.7585], ["O", 0.2968, 0.6369, 0.0596], ["O", 0.4888, 0.7919, 0.4656], ["Ga", 0.542, 0.684, 0.3496], ["O", 0.9619, 0.7301, 0.6979], ["Zr", 0.1235, 0.2513, 0.9932], ["O", 0.0146, 0.9654, 0.105], ["Zr", 0.9518, 0.1214, 0.1921], ["Ga", 0.8202, 0.6266, 0.4849], ["Ga", 0.7506, 0.8195, 0.2508], ["O", 0.2475, 0.1459, 0.4495], ["Zr", 0.8933, 0.9734, 0.9584], ["O", 0.0413, 0.9406, 0.8287], ["O", 0.7804, 0.0561, 0.1], ["O", 0.0162, 0.6949, 0.0529], ["O", 0.3835, 0.2854, 0.9963], ["O", 0.4216, 0.9122, 0.0989], ["Zr", 0.4004, 0.0933, 0.0321], ["O", 0.401, 0.7436, 0.2538], ["O", 0.0323, 0.4535, 0.6396], ["Zr", 0.8908, 0.0507, 0.4924], ["O", 0.389, 0.9714, 0.8797], ["O", 0.0738, 0.3113, 0.8422], ["Ga", 0.4807, 0.0434, 0.7587], ["O", 0.6336, 0.5018, 0.8332], ["O", 0.4625, 0.9146, 0.6479], ["O", 0.9697, 0.1584, 0.0086], ["O", 0.0818, 0.2583, 0.192], ["O", 0.9324, 0.2448, 0.4434], ["Ga", 0.5447, 0.6425, 0.7754], ["Zr", 0.1439, 0.5393, 0.5093], ["O", 0.343, 0.3386, 0.2573], ["O", 0.6367, 0.6924, 0.2136], ["Ga", 0.8093, 0.7829, 0.7157], ["Ga", 0.6924, 0.4482, 0.6702], ["O", 0.8127, 0.2315, 0.2322], ["Ga", 0.999, 0.8174, 0.1683], ["Ga", 0.9721, 0.5971, 0.3036], ["Zr", 0.565, 0.2092, 0.5397], ["O", 0.4325, 0.3154, 0.4802], ["O", 0.0342, 0.9283, 0.5279], ["O", 0.4958, 0.4845, 0.1103], ["O", 0.4972, 0.093, 0.3934], ["Ga", 0.8542, 0.6896, 0.987], ["O", 0.8366, 0.5079, 0.3501], ["O", 0.8003, 0.5751, 0.6382], ["Ga", 0.7476, 0.1799, 0.7393], ["Ga", 0.6814, 0.1513, 0.0018], ["O", 0.3909, 0.6934, 0.731], ["O", 0.8243, 0.8272, 0.0916], ["O", 0.2193, 0.0992, 0.9636], ["Ga", 0.0993, 0.2286, 0.4462], ["Ga", 0.9902, 0.572, 0.7461], ["O", 0.603, 0.2866, 0.7195], ["Ga", 0.4974, 0.4058, 0.2608], ["Ga", 0.2485, 0.6907, 0.2835], ["O", 0.4968, 0.5274, 0.3771], ["O", 0.3394, 0.0835, 0.2175], ["O", 0.0474, 0.0746, 0.356], ["O", 0.1908, 0.419, 0.068], ["O", 0.3882, 0.4763, 0.8646], ["O", 0.9027, 0.743, 0.2819], ["Zr", 0.5184, 0.3343, 0.8781], ["O", 0.7702, 0.0851, 0.8721], ["Ga", 0.2523, 0.1207, 0.6173], ["Ga", 0.365, 0.1951, 0.3459], ["O", 0.6886, 0.3578, 0.5282], ["O", 0.6788, 0.3194, 0.9747], ["O", 0.6128, 0.2992, 0.3054], ["O", 0.8346, 0.9908, 0.3168], ["O", 0.8037, 0.9094, 0.5949], ["Ga", 0.0724, 0.8564, 0.6757], ["O", 0.2898, 0.4817, 0.6147], ["Ga", 0.3433, 0.4691, 0.0287], ["Ga", 0.3867, 0.7866, 0.9969], ["O", 0.1382, 0.819, 0.2688], ["Ga", 0.5977, 0.6157, 0.0731], ["O", 0.1425, 0.3855, 0.405], ["Ga", 0.7777, 0.4463, 0.9115], ["O", 0.7199, 0.1385, 0.4509], ["O", 0.6264, 0.065, 0.6587], ["O", 0.8999, 0.5578, 0.8811], ["O", 0.5237, 0.7008, 0.9475], ["Ga", 0.9885, 0.2927, 0.7031], ["O", 0.1299, 0.563, 0.2626], ["O", 0.707, 0.7371, 0.4344], ["Ga", 0.4352, 0.474, 0.5272], ["O", 0.8861, 0.1546, 0.6535], ["O", 0.9909, 0.6309, 0.4685], ["O", 0.4008, 0.1626, 0.6706], ["O", 0.2785, 0.6482, 0.4429], ["Zr", 0.3322, 0.8034, 0.5789], ["O", 0.1114, 0.2091, 0.6153], ["O", 0.2924, 0.9105, 0.4262], ["Ga", 0.1563, 0.6694, 0.9734], ["O", 0.6131, 0.9208, 0.2864], ["O", 0.5613, 0.1314, 0.1242], ["Ga", 0.1783, 0.3908, 0.2355], ["O", 0.1765, 0.7275, 0.6304], ["O", 0.2326, 0.8133, 0.9335], ["O", 0.2268, 0.9622, 0.6817], ["Zr", 0.6728, 0.1007, 0.2687], ["O", 0.8217, 0.348, 0.7674], ["O", 0.7511, 0.5653, 0.04], ["Zr", 0.7885, 0.3337, 0.3803], ["O", 0.6438, 0.763, 0.7025]]}, "structure_after_r2scan": {"lattice_angstrom": [[11.339, 0.051, 0.0], [0.051, 10.784, -0.037], [0.0, -0.037, 11.185]], "sites_fractional": [["O", 0.1562, 0.5846, 0.8441], ["Ga", 0.2059, 0.9615, 0.8639], ["O", 0.826, 0.8085, 0.8683], ["O", 0.5348, 0.1418, 0.8945], ["Ga", 0.1365, 0.9284, 0.3946], ["O", 0.5267, 0.5397, 0.6323], ["Zr", 0.4242, 0.9353, 0.2856], ["Zr", 0.6231, 0.8835, 0.5674], ["Ga", 0.2971, 0.5635, 0.7637], ["O", 0.2881, 0.6238, 0.0949], ["O", 0.4923, 0.7839, 0.4789], ["Ga", 0.5534, 0.6915, 0.3482], ["O", 0.9713, 0.7201, 0.7031], ["Zr", 0.1098, 0.2493, 0.9903], ["O", 0.0124, 0.9615, 0.105], ["Zr", 0.947, 0.1192, 0.1932], ["Ga", 0.8219, 0.6347, 0.4786], ["Ga", 0.7563, 0.8242, 0.2449], ["O", 0.2465, 0.1475, 0.4526], ["Zr", 0.8884, 0.9665, 0.9584], ["O", 0.0438, 0.9351, 0.8313], ["O", 0.776, 0.0544, 0.0997], ["O", 0.0195, 0.6936, 0.0489], ["O", 0.3968, 0.291, 0.0017], ["O", 0.4258, 0.9186, 0.1013], ["Zr", 0.4002, 0.1017, 0.0375], ["O", 0.4101, 0.7475, 0.2647], ["O", 0.0308, 0.4527, 0.6417], ["Zr", 0.8885, 0.0415, 0.4923], ["O", 0.3906, 0.9689, 0.8803], ["O", 0.0601, 0.3115, 0.8402], ["Ga", 0.4809, 0.0507, 0.7593], ["O", 0.6346, 0.5096, 0.8255], ["O", 0.4618, 0.9243, 0.648], ["O", 0.9605, 0.1554, 0.01], ["O", 0.073, 0.2572, 0.19], ["O", 0.9293, 0.2411, 0.4451], ["Ga", 0.5397, 0.6518, 0.7747], ["Zr", 0.1419, 0.5412, 0.5158], ["O", 0.3426, 0.3532, 0.2581], ["O", 0.6445, 0.6949, 0.2102], ["Ga", 0.8112, 0.7607, 0.7107], ["Ga", 0.6778, 0.4604, 0.663], ["O", 0.8095, 0.2347, 0.2325], ["Ga", 0.0121, 0.8112, 0.171], ["Ga", 0.9728, 0.5909, 0.3052], ["Zr", 0.5632, 0.2162, 0.5353], ["O", 0.4279, 0.3237, 0.4786], ["O", 0.0352, 0.9233, 0.5288], ["O", 0.5014, 0.4874, 0.1114], ["O", 0.4912, 0.0938, 0.398], ["Ga", 0.8578, 0.6852, 0.9865], ["O", 0.8357, 0.508, 0.3517], ["O", 0.7859, 0.5924, 0.632], ["Ga", 0.7459, 0.1793, 0.7363], ["Ga", 0.6791, 0.1489, 0.9992], ["O", 0.3849, 0.7063, 0.7422], ["O", 0.822, 0.8261, 0.0847], ["O", 0.2214, 0.1041, 0.9608], ["Ga", 0.0951, 0.2229, 0.4467], ["Ga", 0.0106, 0.5648, 0.7641], ["O", 0.5986, 0.2914, 0.7156], ["Ga", 0.5019, 0.4098, 0.2611], ["Ga", 0.2627, 0.6718, 0.2654], ["O", 0.5198, 0.5291, 0.378], ["O", 0.3391, 0.096, 0.2187], ["O", 0.0466, 0.0674, 0.3546], ["O", 0.1928, 0.405, 0.0641], ["O", 0.3915, 0.4848, 0.8758], ["O", 0.9066, 0.7416, 0.2753], ["Zr", 0.5208, 0.3408, 0.8743], ["O", 0.7679, 0.0822, 0.8702], ["Ga", 0.2515, 0.1257, 0.6204], ["Ga", 0.3623, 0.2065, 0.3537], ["O", 0.6854, 0.3636, 0.5271], ["O", 0.6773, 0.3206, 0.9684], ["O", 0.6094, 0.2934, 0.3125], ["O", 0.8323, 0.986, 0.3127], ["O", 0.8061, 0.898, 0.5926], ["Ga", 0.0742, 0.8504, 0.6754], ["O", 0.2841, 0.4821, 0.622], ["Ga", 0.3463, 0.4599, 0.0407], ["Ga", 0.4025, 0.8182, 0.9705], ["O", 0.1479, 0.8081, 0.2698], ["Ga", 0.5996, 0.6207, 0.0714], ["O", 0.1366, 0.3826, 0.4055], ["Ga", 0.7762, 0.4447, 0.9031], ["O", 0.7171, 0.1342, 0.4505], ["O", 0.6263, 0.0688, 0.6567], ["O", 0.9057, 0.5482, 0.8838], ["O", 0.5246, 0.7077, 0.9461], ["Ga", 0.9812, 0.2885, 0.6992], ["O", 0.1202, 0.5565, 0.2534], ["O", 0.7085, 0.7464, 0.4279], ["Ga", 0.4184, 0.4944, 0.5122], ["O", 0.8825, 0.1466, 0.6515], ["O", 0.9893, 0.6321, 0.4675], ["O", 0.3949, 0.1716, 0.6776], ["O", 0.2915, 0.6045, 0.4242], ["Zr", 0.3389, 0.8102, 0.5819], ["O", 0.1051, 0.2025, 0.6152], ["O", 0.293, 0.9073, 0.4287], ["Ga", 0.1666, 0.6653, 0.9901], ["O", 0.6089, 0.9221, 0.2846], ["O", 0.5619, 0.1354, 0.1225], ["Ga", 0.1729, 0.3882, 0.2349], ["O", 0.1813, 0.7234, 0.6123], ["O", 0.2398, 0.8117, 0.9461], ["O", 0.2273, 0.96, 0.6862], ["Zr", 0.6699, 0.1018, 0.266], ["O", 0.8167, 0.3473, 0.7596], ["O", 0.748, 0.5645, 0.0312], ["Zr", 0.7873, 0.3316, 0.3834], ["O", 0.6405, 0.772, 0.7088]]}, "run_times": ["r²SCAN and HSE06 on the channel's crystal in our DFT code (8 atoms): 8 s on 16 vCPUs (Intel Xeon).", "melt, quench and vibrations of the glass with PET-MAD, 6 runs (114 atoms): 2,698 to 2,878 s each on 4 vCPUs (AMD EPYC).", "r²SCAN relaxation of the glass in our DFT code, 6 runs (114 atoms): 90 to 799 s each on 16 vCPUs (AMD EPYC, Intel Xeon).", "levels of the glass in our DFT code, once with HSE06 and twice with dielectric-dependent PBE0, 6 runs (114 atoms): 331 to 737 s each on 16 vCPUs (AMD EPYC, Intel Xeon).", "melt and quench of the insulator on the channel with PET-MAD, 10 runs (286 atoms): 660 to 1,537 s each on 16 vCPUs (AMD EPYC, Intel Xeon).", "r²SCAN relaxation of the stack in our DFT code, 10 runs (382 atoms): 188 to 759 s each on 16 vCPUs (AMD EPYC, Intel Xeon)."]}